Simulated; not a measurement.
{"formula": "V4O3F9", "space_group": "P1", "property": "effective masses", "method": {"name": "r²SCAN+U without spin–orbit coupling or phonons, as the bare bands' conductivity masses, averaged over each edge's carriers at 300 K", "program": "The DFT code and BoltzTraP2 26.3.1"}, "notes": ["A carrier's mass is the harmonic mean over directions.", "The distance to the next band is the least at one k-point, among the states within 0.1 eV of the edge.", "A density-of-states mass is that of one band with both spins which would hold as many carriers.", "The moments are held in their order, which a real crystal may have lost at 300 K. Another order, even of nearly the same energy, can halve or double a heavy mass.", "Values are capped at 50 mₑ. A heavier mass is only rough, and the interpolation's noise can make it far too light.", "These masses can depend strongly on the U, and with the same U two codes differed by a quarter in one of our tests. Real carriers in such a crystal may hop as small polarons, which are left out.", "Coordinates of k are in the reciprocal axes of the conventional cell.", "The remaining notes are on the crystal's structure and ground state.", "In our tests on five chlorides and bromides, the gap in r²SCAN with a U was up to 1.5 eV too narrow. We have tested no fluoride, whose gap may be several eV too narrow.", "r²SCAN+U can choose the wrong magnetic order, or give one to a crystal that really has none."], "caution": "Some of these results are doubtful; see the notes after them.", "values": {"electron_mass_mₑ": 20, "electron_masses_by_direction_mₑ": {"at 30° from [01−1]": 10, "at 6° from a": 23, "at 14° from [1−1−1]": "over 50"}, "electron_density_of_states_mass_mₑ": 13, "effective_density_of_conduction_states_at_300_K_per_cm3": 1.2e+21, "conduction_bottom_at": "near k = (0.04, −0.21, 0.04)", "distance_to_the_next_conduction_band_of_its_spin_eV": 0.01, "distance_to_the_conduction_bottom_of_the_other_spin_eV": 0.75, "hole_mass_mₑ": 4.9, "hole_masses_by_direction_mₑ": {"at 4° from [110]": 2.3, "at 6° from [1−10]": 5.9, "normal to the ab plane": "over 50"}, "hole_density_of_states_mass_mₑ": 7.9, "effective_density_of_valence_states_at_300_K_per_cm3": 5.5e+20, "valence_top_at": "zone-boundary point k = (0, 0.5, 0)", "distance_to_the_next_valence_band_of_its_spin_eV": 0.01, "distance_to_the_valence_top_of_the_other_spin_eV": 2.47}, "structure": {"cell": {"a": 5.107, "b": 5.287, "c": 9.003, "alpha": 73.33, "beta": 89.65, "gamma": 61.3}, "sites": [["V", "1a", 0, 0, 0], ["V", "1a", 0.226, 0.4855, 0.7505], ["V", "1a", 0.5338, 0.9786, 0.5052], ["V", "1a", 0.7694, 0.5162, 0.2477], ["O", "1a", 0.107, 0.2508, 0.8369], ["O", "1a", 0.8925, 0.7521, 0.5828], ["O", "1a", 0.8944, 0.7462, 0.165], ["F", "1a", 0.0208, 0.7642, 0.8701], ["F", "1a", 0.0831, 0.249, 0.4242], ["F", "1a", 0.3912, 0.7672, 0.6661], ["F", "1a", 0.4175, 0.7249, 0.0826], ["F", "1a", 0.4649, 0.2665, 0.6167], ["F", "1a", 0.5179, 0.7488, 0.3754], ["F", "1a", 0.5807, 0.2485, 0.3282], ["F", "1a", 0.5846, 0.276, 0.9142], ["F", "1a", 0.9801, 0.2295, 0.134]], "relaxed_in": "r²SCAN+U (U = 1 eV on V)", "starting_structure": "a calculated one from the Materials Project"}, "ground_state": {"method": "r²SCAN+U", "program": "dft", "energy_above_hull_meV_per_atom": 0, "magnetic_order": "ferromagnetic", "kind_of_order_is_decided_in_this_method": false}, "notes_on_the_results": {"notes": ["Electrons, whose edge lies at a point near k = (0.04, −0.21, 0.04): 10.2 mₑ at 30° from [01−1], 23.2 at 6° from a and 100 at 14° from [1−1−1], with a harmonic mean of 19.9. Their density-of-states mass, that of one band with both spins which would hold as many carriers as all their valleys do, is 13.1 mₑ. At the edge's own wavevector, the next band of its spin lies 0.07 eV higher. Among the states within 0.1 eV of the edge, that vertical distance falls to about 0.01 eV. The other spin's edge lies about 0.75 eV higher.", "Holes, whose edge lies at the zone-boundary point k = (0, 0.5, 0): 2.31 mₑ at 4° from [110], 5.93 at 6° from [1−10] and 89 normal to the ab plane, with a harmonic mean of 4.89. Their density-of-states mass, that of one band with both spins which would hold as many carriers as all their valleys do, is 7.88 mₑ. At the edge's own wavevector, the next band of its spin lies 0.27 eV lower. Among the states within 0.1 eV of the edge, that vertical distance falls to about 0.01 eV. The other spin's edge lies about 2.47 eV lower.", "HSE06 puts the conduction bottom at zone-boundary point k = (0, 0, 0.5), so the electrons' masses may differ from these.", "HSE06 puts the valence top at zone-boundary point k = (0.5, 0.5, 0), so the holes' masses may differ from these.", "The gap of these bands, 1.43 eV, is well under HSE06's, 2.61, but HSE06 can overstate the gaps of such compounds, so either may be the nearer.", "The remaining notes are on the crystal's structure and ground state.", "The magnetic order is undecided, since the lowest states are too close to rank with confidence."], "on_the_method": {"known_error": "We have no test on magnets or on bands as narrow as its electrons' and holes', whose masses depend strongly on the functional and the U, and whose real carriers often hop as small polarons."}}, "run_times": {"this_property": ["r²SCAN+U single point with band energies, 6 runs (16 atoms, 192 k-points, spin-polarised): from 52 s to 3.6 min (both of those: bands at 320 k-points) on 16 vCPUs, summing to 11 min.", "BoltzTraP2, band interpolation and Boltzmann transport (16 atoms, 8 bands, 663 irreducible k-points): 12 s on 4 vCPUs (AMD EPYC).", "Together these used 3.0 vCPU-hours."]}}